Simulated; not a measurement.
{"formula": "Si3P4", "space_group": "P-43m", "property": "point defect", "of": {"defect": "Nb on Si's site"}, "method": {"name": "r²SCAN supercell at one k-point, searched from several starting structures in PBEsol, corrected for its size, and set against HSE06's band edges", "program": "VASP 6.6.1, with our DFT code for the band edges and the permittivity, and pydefect 0.10.1 for the correction"}, "notes": ["Where Nb has a partly filled d or f shell, its levels are less sure, since r²SCAN misplaces such a shell."], "caution": "Some of these results are doubtful; see the notes after them.", "structure": {"cell": {"a": 5.083}, "sites": [["Si", "3c", 0, 0.5, 0.5], ["P", "4e", 0.2274, 0.2274, 0.2274]], "relaxed_in": "r²SCAN", "starting_structure": "a calculated one from the Alexandria database"}, "values": {"host_band_gap_eV": 1.02, "stable_charges": [1, 0], "transition_levels": [{"charges": "+1/0", "above_valence_band_eV": 0.19, "below_conduction_band_eV": 0.83}], "formation_energy_with_fermi_level_at_valence_band_top_eV": {"+2": 2.71, "+1": 2.3, "0": 2.49, "-1": 3.53}, "formation_energy_with_fermi_level_in_mid_gap_eV": 2.49, "growth_for_these_energies": {"favours_the_defect": "most", "chemical_potentials_from_elements_at_0_K_eV": {"Nb": -2.1, "Si": -0.25}, "in_equilibrium_with": ["the phases into which the crystal would decompose, in its place", "solid SiP from the Materials Project", "solid NbP from the Materials Project"]}, "unpaired_electrons": {"+1": 0, "0": 1}, "capture_of_a_carrier": {"charge_before": 1, "captures": "electron", "zero_phonon_line_eV": 0.83, "relaxation_energy_eV": 0.43, "mean_phonon_energy_meV": 20, "huang_rhys_factor": 21.8, "classical_barrier_to_nonradiative_capture_eV": 0.09, "emission_peak_if_radiative_eV": 0.4, "emission_width_at_300_K_eV": 0.36}}, "ground_state": {"method": "r²SCAN", "program": "our DFT code", "energy_above_hull_meV_per_atom": 31, "magnetic_order": "none"}, "notes_on_the_results": {"notes": ["Charges from +2 to −1 were calculated, in a supercell of 56 atoms whose images lie 10.2 Å apart. There, at one mean-value k-point, away from Γ, VASP relaxed 15 defect structures with PBEsol, and then, with r²SCAN, the best at each charge that the defect held. A relaxation stops, often at its first step in the second functional, once it is predicted to gain under 4 meV more in the first or 8 meV in the second, and that gain is counted. One that runs out of steps may have up to 50 meV left. The size correction (after Kumagai and Oba) uses a static permittivity of 13.1.", "Aligned by the mean electrostatic potential, HSE06's valence-band top lies 0.31 eV below r²SCAN's, and its conduction-band bottom 0.08 eV above r²SCAN's, whose gap is 0.63 eV with the supercell's settings. Unless it is said below, a deep level stays put while those edges move, so its depth changes by that edge's shift.", "No negative state was found to be stable in the gap (though the crossing (0/−1) lies only 0.02 eV inside the conduction band).", "At a charge of +1, it has 4 P at 2.38 to 2.51 Å, where Si had 4 P at 2.27 Å, and lies 0.7 Å off the site. At a charge of 0, with one unpaired electron and 76% of the atoms' spin on one Nb, it has 4 P at 2.39 to 2.42 Å, where Si had 4 P at 2.27 Å.", "These energies put the crystal 31 meV per atom above its competing phases of other formulas, so it is taken as level with them, which narrows the chemical potentials' range or fixes them.", "At a charge of +1 the defect can capture an electron from the conduction-band bottom, which frees 0.83 eV. The atoms then move, by 6.6 amu^½ Å in mass-weighted distance, and give 0.43 eV to phonons, so the emission peaks at 0.40 eV. By the forces that set off that motion, the phonons' mean energy is 20 meV, and so the Huang–Rhys factor is 22. That makes the band 0.22 eV wide at half its height in the cold, and 0.36 eV at 300 K. The two states' parabolas cross 0.09 eV up, which is the classical barrier to capture without light. Any error in HSE06's gap passes into these energies. Stiff modes rule the phonons' mean energy, so the Huang–Rhys factor is a lower bound. This isn't the light of a transition within Nb's own d or f shells, which wasn't calculated. In our tests in GaN, this method's emission peaks were 0.15 to 0.9 eV too low.", "At a charge of +2, where it isn't stable, the last carriers may be the band's own, which only so small a cell holds near the defect. The level (+1/0) lies inside r²SCAN's own valence band, and would leave the gap if it moved with that edge to HSE06's. Only the nearest neighbours are listed, so longer bonds may be left out.", "The remaining notes are on the crystal's structure and ground state.", "At its size, the gap in r²SCAN is typically 20 to 40% too narrow, by our tests, and can be under half the real one."], "on_the_method": {"known_error": "Twenty donors' levels were 0.15 eV from measured ones on average, but the seven deeper than 0.1 eV were 0.4 off and the worst 1.4; formation energies were 0.5 eV off for Schottky and Frenkel pairs, nearly all in halides, and a like calculation of neutral oxygen vacancies was 0.8 eV off."}}, "run_times": {"this_property": ["Our DFT code, r²SCAN single point (7 atoms, 5×5×5 k-mesh): 3 s on 4 vCPUs (Intel Xeon 6975P-C).", "Our DFT code, HSE06 single point with band energies (7 atoms, 108 k-points, bands at 2 k-points): 15 s on 16 vCPUs (AMD EPYC).", "Our DFT code, r²SCAN single point with band energies (7 atoms, 128 k-points, bands at 4 k-points): 4 s on 4 vCPUs (AMD EPYC).", "Our DFT code, r²SCAN DFPT Γ-point phonons, permittivity and Born charges with their ground state (7 atoms, 500 k-points, 14×14×14 k-mesh for the density and further k-points of its own for the field's response): 45 s on 16 vCPUs (AMD EPYC).", "pydefect, finite-size charge corrections, 17 runs: 2 to 3 s each on 4 vCPUs, summing to 36 s.", "Its runs, timed or not, include those on the perfect crystal, and any on an element, but not those behind its hull of competing phases."]}}